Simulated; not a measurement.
{"formula": "K2EuNb5O15", "space_group": "Pbam", "property": "band gap", "method": {"name": "HSE06, without phonons or spin–orbit coupling", "program": "dft", "known_error": "We have no test on trivalent europium, whose empty 4f level may set the gap, and in our tests on three chalcogenides of divalent europium, whose gaps start from 4f levels, HSE06 was 1 to 1.5 eV narrower than the measured gap."}, "notes": ["The least direct gap is taken within one spin.", "HSE06 with spin–orbit coupling isn't set up here for magnets.", "Spin–orbit coupling, which is left out, splits a partly filled f shell, and may change this gap markedly.", "Coordinates of k are in the reciprocal axes of the conventional cell.", "The remaining notes are on the crystal's structure and ground state.", "r²SCAN puts Eu's filled 4f levels too high, which narrows the gap of a compound of divalent Eu or closes it, and its volume can be 5% too small. It also binds trivalent Eu too weakly, by about 0.6 eV for each Eu atom beyond its usual error, in our test against measurement.", "r²SCAN can choose the wrong magnetic order, or give one to a crystal that really has none."], "caution": "The crystal's structure or ground state is in some doubt; see the notes after the results.", "structure": {"cell": {"a": 12.525, "b": 12.668, "c": 3.901}, "sites": [["K", "4g", 0.1652, 0.3228, 0], ["Eu", "2a", 0, 0, 0], ["Nb", "2d", 0, 0.5, 0.5], ["Nb", "4h", 0.0723, 0.7891, 0.5], ["Nb", "4h", 0.2154, 0.0785, 0.5], ["O", "2c", 0, 0.5, 0], ["O", "4g", 0.0837, 0.8129, 0], ["O", "4g", 0.1899, 0.0737, 0], ["O", "4h", 0.0045, 0.6547, 0.5], ["O", "4h", 0.0691, 0.1528, 0.5], ["O", "4h", 0.1128, 0.9499, 0.5], ["O", "4h", 0.1604, 0.4936, 0.5], ["O", "4h", 0.2151, 0.7145, 0.5]], "relaxed_in": "r²SCAN", "starting_structure": "a calculated one from the Materials Project"}, "values": {"band_gap_eV": 2.55, "gap_type": "indirect", "valence_top_at": "zone-boundary point k = (0, 0, 0.5)", "conduction_bottom_at": "zone-boundary point k = (0.5, 0.5, 0)", "least_direct_gap_eV": 2.64, "least_direct_gap_at": "zone-boundary point k = (0, 0, 0.5)", "band_gap_with_spin_orbit_eV": null}, "ground_state": {"method": "r²SCAN", "program": "dft", "energy_above_hull_meV_per_atom": 4, "band_gap_eV": 0.46, "magnetic_order": "ferromagnetic", "kind_of_order_is_decided_in_this_method": false}, "notes_on_the_results": {"notes": ["Both edges belong to the majority spin.", "The remaining notes are on the crystal's structure and ground state.", "The crystal's relaxation began in space group P4/mbm with 46 atoms in the primitive cell, and didn't keep that symmetry.", "Its Eu has a moment of about 6 μB, which marks it as trivalent, or nearly so. The real trivalent ion has no moment in its ground state, since its orbital moment, which is left out here, cancels its spin. r²SCAN also puts its one empty majority-spin 4f level at or just above the Fermi level, which closes any real gap or makes it far too narrow.", "The magnetic order is undecided, since no other order was obtained on this structure."]}, "run_times": {"this_property": ["HSE06 single point with band energies (46 atoms, 12 k-points, bands at 6 k-points, spin-polarised): 85 s on 32 vCPUs (AMD EPYC)."]}}